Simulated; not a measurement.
{"formula": "AuScO2", "space_group": "P6_3/mmc", "property": "band gap under pressure", "method": {"name": "r²SCAN, from cells of slightly less and more volume with the shape and atoms relaxed, at 0 K", "program": "dft", "known_error": "In our tests of r²SCAN on nine mostly stiff crystals without moments, the gap's dE/d ln V was on average 1.0 eV from the measured one and its dE/dP 7 meV per GPa, though a soft crystal's error per GPa can be many times that."}, "notes": ["The slopes leave out spin–orbit coupling, which can change them.", "The remaining notes are on the crystal's structure and ground state.", "In our tests on compounds of Rh, Ir, Pd, Pt or Au with oxygen or a halogen, the gap in r²SCAN was typically 30 to 50% narrower than HSE06's, which may itself be too wide.", "With spin–orbit coupling a gap in r²SCAN is usually too narrow, so it needn't be nearer the real one than the gap without."], "values": {"gap_slope_with_pressure_meV_per_GPa": -8.2, "gap_slope_with_log_volume_eV": 1.17, "least_direct_gap_slope_with_log_volume_eV": 2.65, "hydrostatic_bulk_modulus_GPa": 142}, "structure": {"cell": {"a": 3.236, "c": 12.168}, "sites": [["Au", "2c", "1/3", "2/3", 0.25], ["Sc", "2a", 0, 0, 0], ["O", "4f", "1/3", "2/3", 0.082]], "relaxed_in": "r²SCAN", "starting_structure": "a calculated one from the Materials Project"}, "ground_state": {"method": "r²SCAN", "program": "dft", "energy_above_hull_meV_per_atom": 17, "band_gap_eV": 2.24, "band_gap_with_spin_orbit_eV": 2.11, "magnetic_order": "none"}, "notes_on_the_results": {"notes": ["With 2% less and more volume (steps of 0.02 in ln V), and the shape and atoms relaxed, the pressure changes by +2.97 and −2.73 GPa, which is a bulk modulus of 142 GPa. Each 1% of volume changes a by 0.45% and c by 0.11%.", "The r²SCAN gap changes by −25 meV when squeezed and by +22 meV when stretched, so dE/d ln V is 1.17 eV and dE/dP is −8.2 meV per GPa.", "The least direct gap changes by −55 meV when squeezed and by +51 meV when stretched, so its dE/d ln V is 2.65 eV and its dE/dP is −18.6 meV per GPa."]}, "run_times": {"this_property": ["r²SCAN relaxation in a fixed cell (8 atoms, 432 k-points, 1 step): 4 s on 16 vCPUs (AMD EPYC).", "r²SCAN relaxation in a fixed cell (8 atoms, 432 k-points, 3 steps): 3 s on one H100 GPU.", "r²SCAN relaxation in a fixed cell (8 atoms, 432 k-points, 3 steps): 7 s on 4 vCPUs (Intel Xeon 6975P-C).", "r²SCAN relaxation in a fixed cell, 2 runs (8 atoms, 432 k-points): 8 s (1 step) and 10 s (2 steps) on 4 vCPUs (AMD EPYC).", "r²SCAN single point with band energies, 3 runs (8 atoms, 98 k-points, bands at 44 k-points): 6 to 8 s each on 4 vCPUs (AMD EPYC), summing to 20 s.", "Together these used 4.1 vCPU-minutes and 3 s of an H100."]}}